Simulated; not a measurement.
{"formula": "Cs3LaSb2O6", "space_group": "P-3m1", "property": "effective masses", "method": {"name": "r²SCAN without spin–orbit coupling or phonons, as the bare bands' conductivity masses, averaged over each edge's carriers at 300 K", "program": "The DFT code and BoltzTraP2 26.3.1", "known_error": "In our tests against HSE06 with spin–orbit coupling, r²SCAN's mean masses were 8% off for the electrons of 12 semiconductors and 13% off for the holes of nine, which were mostly too light."}, "notes": ["A carrier's mass is the harmonic mean over directions.", "The distance to the next band is the least at one k-point, among the states within 0.1 eV of the edge.", "Spin–orbit coupling on its heavy atoms can change the masses markedly.", "The remaining notes are on the crystal's structure and ground state.", "The gap in r²SCAN is typically 20 to 30% too narrow, by our tests."], "values": {"electron_mass_mₑ": 1.9, "electron_masses_by_direction_mₑ": {"in the ab plane": 1.3, "along c": 18}, "electron_density_of_states_mass_mₑ": 5.9, "effective_density_of_conduction_states_at_300_K_per_cm3": 3.6e+20, "conduction_bottom_at": "K", "distance_to_the_next_conduction_band_eV": 0.0, "hole_mass_mₑ": 1.8, "hole_masses_by_direction_mₑ": {"in the ab plane": 2.0, "along c": 1.5}, "hole_density_of_states_mass_mₑ": 3.4, "effective_density_of_valence_states_at_300_K_per_cm3": 1.5e+20, "valence_top_at": "Γ", "distance_to_the_next_valence_band_eV": 0.27}, "structure": {"cell": {"a": 6.403, "c": 7.954}, "sites": [["Cs", "1a", 0, 0, 0], ["Cs", "2d", "1/3", "2/3", 0.3327], ["La", "1b", 0, 0, 0.5], ["Sb", "2d", "1/3", "2/3", 0.7914], ["O", "6i", 0.1784, 0.8216, 0.6772]], "relaxed_in": "r²SCAN", "starting_structure": "a calculated one from the Alexandria database"}, "ground_state": {"method": "r²SCAN", "program": "dft", "energy_above_hull_meV_per_atom": 0, "magnetic_order": "none"}, "notes_on_the_results": {"notes": ["The conduction band comes within 0.02 eV of its bottom at Γ too."]}, "run_times": {"this_property": ["r²SCAN single point with band energies (12 atoms, 36 k-points, bands at 31 k-points): 13 s on 4 vCPUs (Intel Xeon).", "r²SCAN single point with band energies, 4 runs (12 atoms, 36 k-points): from 12 s (bands at 262 k-points) to 20 s (bands at 320 k-points) on 16 vCPUs (AMD EPYC), summing to 64 s.", "BoltzTraP2, band interpolation and Boltzmann transport (12 atoms, 4 bands, 464 irreducible k-points): 6 s on 4 vCPUs (AMD EPYC).", "Together these used 18 vCPU-minutes."]}}